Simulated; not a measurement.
{"formula": "Na2Sr3Cl8", "space_group": "C2/m", "property": "relaxed structure and formation energy", "method": {"name": "r²SCAN+rVV10", "program": "dft"}, "notes": ["A learned potential took the relaxation's first steps, and DFT finished it. No distortion of lower symmetry was looked for, except any that an order of spins or orbitals brings, so the crystal may be unstable against one.", "The hull is built from a list of measured and predicted phases of these elements, in the same method. Most of those were relaxed by a learned potential and then loosely by DFT, which in a few left the potential's cell as it was.", "A label such as Sr1 counts that element's sites, in the structure's order.", "The formation energy is relative to bcc Na, fcc Sr (ferromagnetic in r²SCAN+rVV10, unlike the real metal; the moments lower that metal by about 8 meV per Sr atom) and Cl₂ molecules.", "Our list of phases has no other structure of this formula, so none was compared.", "The gap of a halide in r²SCAN+rVV10 is typically 25 to 35% too narrow, by our tests."], "values": {"formation_energy_eV_per_atom": -2.585, "energy_above_hull_meV_per_atom": 105, "cohesive_energy_eV_per_atom": 4.02, "band_gap_eV": 5.78, "gap_is_direct": true, "least_direct_gap_eV": 5.78, "density_g_per_cm3": 2.47, "volume_Å3_per_atom": 30.65, "magnetic_order": "none", "dimensions_of_bonding": 3, "is_polar": false, "nearest_neighbours_Å": {"Na–Cl": 2.67, "Sr–Cl": 2.84}, "neighbours": {"Na": "5 Cl (1 at 2.67, 2 at 2.80 and 2 at 2.89 Å) [distorted NaCl₅ square pyramid]", "Sr1": "6 Cl (2 at 2.86 and 4 at 2.87 Å) [SrCl₆ octahedron, angles 84 to 96°]", "Sr2": "6 Cl (2 at 2.84 and 4 at 2.91 Å) [SrCl₆ octahedron, angles 84 to 98°]", "Cl1": "3 Sr (1 at 2.86 and 2 at 2.91 Å)", "Cl2": "1 Na at 2.67 Å and 2 Sr at 2.84 Å", "Cl3": "2 Na at 2.80 and 2.89 Å and 2 Sr at 2.87 and 2.91 Å"}, "shortest_distances_of_other_pairs_Å": {"Na–Sr": 3.88}, "lowest_mixture_of_other_formulas": [{"formula": "SrCl2", "space_group": "Pnma", "share_of_atoms": 0.692, "formation_energy_eV_per_atom": -2.932, "structure_is_by_analogy": true}, {"formula": "NaCl", "space_group": "Fm-3m", "share_of_atoms": 0.308, "formation_energy_eV_per_atom": -2.147, "structure_is_from": "the Materials Project"}], "energy_above_that_mixture_meV_per_atom": 105}, "structure": {"cell": {"a": 12.949, "b": 8.378, "c": 7.411, "beta": 97.66}, "sites": [["Na", "4i", 0.2949, 0, 0.9512], ["Sr", "2a", 0, 0, 0], ["Sr", "4h", 0, 0.2537, 0.5], ["Cl", "4i", 0.1181, 0, 0.3543], ["Cl", "4i", 0.3885, 0, 0.6517], ["Cl", "8j", 0.1305, 0.2292, 0.8509]], "relaxed_in": "r²SCAN+rVV10", "before_relaxation": {"source": "a calculated one from the Alexandria database", "space_group": "C2/m", "cell": {"a": 13.653, "b": 8.522, "c": 7.523, "beta": 100.6}, "sites": [["Na", "4i", 0.2928, 0, 0.9276], ["Sr", "2a", 0, 0, 0], ["Sr", "4h", 0, 0.255, 0.5], ["Cl", "4i", 0.11, 0, 0.3661], ["Cl", "4i", 0.3919, 0, 0.6411], ["Cl", "8j", 0.1265, 0.2277, 0.8615]]}}, "notes_on_the_results": {"notes": ["Through its 5 Cl, Na shares edges with 2 Na and 1 Sr, and corners with 8 Sr. Through its 6 Cl, Sr1 shares edges with 2 Na and 4 Sr, and corners with 4 Na. Through its 6 Cl, Sr2 shares edges with 4 Sr, and corners with 6 Na.", "The SrCl₂ in the mixture lies 9 meV per atom below a measured form, which is in space group Fm-3m (COD 1541509).", "No moments survive from a start with parallel spins.", "The band gap is direct, at Γ. The valence bands are as high at a point near k = (0, 0.17, 0), to within 0.01 eV. Here k is in the reciprocal axes of the conventional cell."], "on_the_method": {"known_error": "On compounds with a large volume per atom in our tests, it missed measured formation enthalpies by 0.06 eV per atom and volumes by 1.7% on average. Its competing phases and elements may have used any of our builds. Put on one zero, their energies agreed within 0.13 meV per atom in nine of ten, but about one magnetic run in fifty ended in another state."}}, "run_times": {"relaxation_and_ground_state": ["The learned potential PET-MAD, first guess at the structure, which DFT may not use (13 atoms): 11 s on 4 vCPUs (AMD EPYC).", "r²SCAN+rVV10 single point (13 atoms, 24 k-points, spin-polarised): 20 s on 4 vCPUs (Intel Xeon).", "r²SCAN+rVV10 single point (13 atoms, 96 k-points): 9 s on 16 vCPUs (Intel Xeon).", "r²SCAN+rVV10 relaxation (13 atoms, 24 k-points, 6 steps): 12 s on 16 vCPUs (Intel Xeon).", "r²SCAN+rVV10 single point with band energies (13 atoms, 24 k-points, bands at 73 k-points): 17 s on 16 vCPUs (Intel Xeon).", "r²SCAN+rVV10 single point with band energies (13 atoms, 24 k-points, bands at 15 k-points): 13 s on 4 vCPUs (Intel Xeon).", "Together these used 13 vCPU-minutes."]}}